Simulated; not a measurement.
{"formula": "V2FePt8", "space_group": "C2/m", "property": "electric field gradients and quadrupole couplings", "method": {"name": "r²SCAN", "program": "dft", "known_error": "These runs use the DFT code's usual PAW data, as the ground state did."}, "notes": ["The gradients are for atoms at rest. Vzz is the tensor's principal value of largest size. A coupling is the size of eQVzz/h, for the isotope's tabulated quadrupole moment Q (Stone, IAEA, INDC(NDS)-0833, 2021). A site's number counts its element's sites in the structure's order.", "Spin–orbit coupling is left out, which can move the gradients at and beside Pt. In our tests it moved some heavy elements' by next to nothing, and Bi's in Bi₂Se₃ by over half.", "The gradients are those of the magnetic state, whose order, uneven filling of the orbitals or slight distortion can give a site a gradient or an asymmetry that the structure's symmetry forbids. Where it makes a site's atoms differ, the largest is given. An NQR line leaves out the hyperfine field of that order, which would split it.", "The remaining notes are on the crystal's structure and ground state.", "r²SCAN puts the magnetic metals Cr, Fe and Co too low in energy beside many of their compounds, so one that has been made can seem unstable, most of all where that element is among its competing phases.", "r²SCAN can give a metal moments that are too large, or that the real one lacks, and can choose the wrong order."], "caution": "Some of these results are doubtful; see the notes after them.", "values": {"sites": {"V": {"Vzz_1e21_V_per_m2": -1.73, "asymmetry": 0.23, "isotope": "51V", "quadrupole_coupling_size_MHz": 2.18, "highest_NQR_line_MHz": 0.464}, "Fe": {"Vzz_1e21_V_per_m2": -1.86, "asymmetry": 0.52}, "Pt1": {"Vzz_1e21_V_per_m2": 7.49, "asymmetry": 0.11, "Vzz_axis": "at 51° to its shortest bond (to V)"}, "Pt2": {"Vzz_1e21_V_per_m2": 2.87, "asymmetry": 0.34, "Vzz_axis": "along c"}, "Pt3": {"Vzz_1e21_V_per_m2": -10.1, "asymmetry": 0.96, "Vzz_axis": "at 50° to its shortest bond (to V)"}, "Pt4": {"Vzz_1e21_V_per_m2": 4.69, "asymmetry": 0.04, "Vzz_axis": "at 37° to its shortest bond (to V)"}}}, "structure": {"cell": {"a": 13.98, "b": 3.9, "c": 6.164, "beta": 105.61}, "sites": [["V", "4i", 0.2768, 0, 0.3535], ["Fe", "2a", 0, 0, 0], ["Pt", "4i", 0.0992, 0, 0.4556], ["Pt", "4i", 0.1804, 0, 0.9177], ["Pt", "4i", 0.3561, 0, 0.8006], ["Pt", "4i", 0.4547, 0, 0.2669]], "relaxed_in": "r²SCAN", "starting_structure": "a calculated one from the Alexandria database"}, "ground_state": {"method": "r²SCAN", "program": "dft", "energy_above_hull_meV_per_atom": 48, "magnetic_order": "ferrimagnetic", "kind_of_order_is_decided_in_this_method": false}, "notes_on_the_results": {"notes": ["By Löwdin's projections in the DFT code, Pt1's d orbitals hold 8.96 electrons, and dxy + dx²−y² − (dxz + dyz)/2 − dz² is 0.00, with z along the axis of Vzz; Pt3's d orbitals hold 8.97 electrons, and dxy + dx²−y² − (dxz + dyz)/2 − dz² is 0.00, with z along the axis of Vzz; Pt4's d orbitals hold 9.02 electrons, and dxy + dx²−y² − (dxz + dyz)/2 − dz² is +0.01, with z along the axis of Vzz. These counts move charge from anions to cations, so they compare only between sites with like neighbours, and to about 0.03 electron. A positive imbalance makes Vzz more positive, but uneven p orbitals, which aren't counted, often outweigh it.", "The gradient at Pt1, Pt2, Pt3 and Pt4 is what is left of large parts that cancel.", "At V and Fe, a coarser mesh of k-points may change the gradient by up to a quarter, or by 0.04 × 10²¹ V/m² where it is small.", "We haven't compared a gradient at Pt1, Pt2, Pt3 and Pt4 with measurement, so the known error doesn't cover it.", "Where the asymmetry is near 1, Vzz's sign and axis say little.", "The remaining notes are on the crystal's structure and ground state.", "The magnetic order is undecided, since the lowest states are too close to rank with confidence."]}, "run_times": {"this_property": ["r²SCAN single point with electric field gradients (11 atoms, 1,280 k-points, spin-polarised): 75 s on 16 vCPUs (Intel Xeon).", "r²SCAN single point with electric field gradients on a coarser k-mesh as a check (11 atoms, 600 k-points, spin-polarised): 79 s on 16 vCPUs (Intel Xeon).", "r²SCAN single point (11 atoms, 588 k-points, spin-polarised): 45 s on 16 vCPUs (AMD EPYC).", "Together these used 53 vCPU-minutes."]}}